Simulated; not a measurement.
{"material": "amorphous Sn₅₁Al₃₀Si₁₉ oxide", "family": "amorphous oxide semiconductors", "design": {"base": "Sn", "second": "Al", "second_percent": 30, "third": "Si", "third_percent": 19, "fourth": null, "fourth_percent": 0}, "nominal_atomic_percent": {"Al": 10.53, "O": 64.91, "Si": 6.67, "Sn": 17.89}, "method": "One cell of this glass, which learned potentials quenched from the melt and DFT then relaxed. One cell's values scatter about the glass's. Springs kept the hot anions from pairing. So fast a quench leaves more disorder than a real glass has, and the composition may really crystallise or unmix. VASP then calculated the cells in r²SCAN+rVV10 at one k-point, without spin. A cell counts as relaxed if no force is over 0.15 eV/Å. A learned potential proposes how the ions follow a strain or a field, and directions in which it slides are pinned. That can leave one cell's modulus a fifth too high. The moduli are Voigt's averages, an upper bound. Neighbours are counted within 1.32 times the cation's usual distance to its three nearest anions, and their means are over the cations. The mean bond length averages each kind of bond's median. The formation energy is from the elements' crystals and molecules, whose runs had their own cutoff and k-meshes, with no correction. The electrons' responses are plain r²SCAN's. The spectrum is of independent electrons on a finer mesh, with the empty bands raised by HSE06's shift. Tauc's line is fitted where α is 30,000 to 200,000 per cm, and no gap is given where it ends well below the cells' lowest transitions. The index is at 633 nm, from ε∞ in a finite field, with that spectrum's dispersion.", "check_against_measurements": {"summary": "Against measurements on dense films and bulk glasses of oxides and oxynitrides, this method's mean error, and its root-mean-square error in a change, were: density 1% low and 5% (45 cases); Young's modulus 18% low and 21% (29 cases); index 1% high and 3% (34 cases); dielectric constant κ 3% low and 37% (76 cases); Tauc gap 13% low and 23% (31 cases, and 1 with no value). Over amorphous materials of all sorts, they were 1% high and 2% for 50 bond lengths, and 1% high and 13% for 53 coordination numbers. No formation energy or thermal conductivity was compared.", "properties": {"density": {"bar": "met", "least_change_taken_as_resolved": "12%"}, "Young's modulus": {"bar": "missed, with an error in a change of 21% (23% among films), against a bar of 11% and 64% for predicting no change", "least_change_taken_as_resolved": "26%"}, "refractive index": {"bar": "missed, with an error in a change of 4.1% among films, against a bar of 3.5% and 19% for predicting no change", "least_change_taken_as_resolved": "7%"}, "dielectric constant κ": {"bar": "missed, with an error in a change of 37% (45% among films), against a bar of 15% and 90% for predicting no change", "least_change_taken_as_resolved": "57%"}, "mean bond length": {"bar": "missed, with an error in a change of 2.7% among films, against a bar of 2% and 22% for predicting no change", "least_change_taken_as_resolved": "4%"}, "mean coordination number": {"bar": "missed, with an error in a change of 13% (15% among films), against a bar of 10% and 69% for predicting no change", "least_change_taken_as_resolved": "17%"}}}, "atoms_in_the_cell": {"Al": 10, "O": 65, "Si": 7, "Sn": 18}, "density_g_per_cm3": 4.556, "youngs_modulus_gpa": 100.04, "mean_coordination": 5.086, "mean_bond_length_angstrom": 1.927, "formation_energy_ev_per_atom": -2.315, "bulk_modulus_gpa": 85.281, "shear_modulus_gpa": 38.345, "failures": [], "structure_from_the_learned_potential": {"cubic_cell_side_angstrom": 10.998, "positions_angstrom": {"Al": [[4.185, 3.113, 1.307], [0.254, 7.022, 3.443], [10.229, 1.572, 1.532], [5.647, 5.333, 0.616], [8.763, 10.006, 5.81], [7.889, 9.46, 10.371], [3.14, 5.669, 2.482], [6.651, 7.315, 9.244], [6.038, 10.073, 4.562], [6.391, 9.413, 7.458]], "O": [[3.428, 2.803, 4.86], [0.139, 5.186, 4.118], [8.177, 3.482, 6.518], [6.613, 2.138, 3.15], [6.337, 2.579, 8.441], [9.495, 9.769, 4.199], [7.613, 8.873, 8.582], [9.083, 3.557, 9.517], [1.398, 10.95, 8.945], [5.451, 4.175, 2.134], [3.277, 1.061, 7.409], [4.426, 9.923, 5.348], [3.333, 7.523, 6.328], [9.656, 6.567, 2.806], [7.203, 10.504, 3.354], [2.109, 4.427, 8.958], [5.453, 1.89, 0.486], [9.61, 9.636, 9.673], [0.228, 8.707, 2.632], [0.775, 7.847, 7.664], [9.746, 8.805, 6.713], [1.706, 10.412, 1.085], [0.983, 9.925, 5.738], [3.041, 6.86, 8.751], [3.146, 1.706, 1.696], [2.839, 3.96, 2.41], [0.735, 2.87, 4.944], [10.692, 4.728, 6.772], [8.629, 0.571, 6.473], [3.882, 0.419, 9.87], [5.823, 4.156, 4.773], [0.673, 8.334, 10.711], [0.337, 0.874, 2.907], [8.639, 2.554, 1.013], [6.036, 0.02, 7.965], [1.596, 6.541, 2.273], [3.652, 8.889, 0.579], [5.519, 8.487, 3.522], [7.353, 0.181, 10.689], [6.688, 6.636, 1.52], [0.039, 3.114, 2.134], [9.378, 5.036, 0.785], [7.085, 9.369, 5.838], [6.271, 8.647, 10.639], [10.733, 1.064, 10.988], [4.731, 4.798, 7.32], [0.509, 7.477, 5.084], [2.531, 0.584, 4.107], [3.703, 6.089, 4.128], [5.519, 6.139, 9.91], [8.446, 8.952, 1.592], [5.863, 0.957, 5.403], [4.241, 6.487, 1.395], [4.229, 4.209, 10.926], [7.93, 6.434, 8.045], [2.662, 8.961, 3.232], [7.009, 4.378, 10.974], [5.405, 10.5, 1.638], [7.931, 4.44, 3.303], [8.414, 7.469, 10.341], [3.359, 9.485, 8.137], [2.01, 5.031, 6.096], [5.398, 7.986, 7.92], [8.971, 0.381, 2.038], [10.371, 6.038, 8.874]], "Si": [[0.625, 4.368, 5.466], [8.654, 10.004, 2.841], [2.921, 10.975, 8.538], [3.756, 7.979, 7.813], [6.472, 3.736, 3.367], [0.341, 8.534, 6.248], [8.478, 3.833, 10.983]], "Sn": [[3.623, 10.959, 0.881], [5.4, 8.273, 1.432], [3.851, 0.944, 5.552], [7.152, 1.799, 6.775], [4.03, 4.595, 5.523], [8.594, 6.931, 1.205], [4.004, 5.026, 9.132], [1.027, 10.214, 3.747], [5.856, 1.116, 9.628], [9.526, 7.851, 8.606], [1.79, 2.364, 3.272], [1.197, 5.851, 7.991], [6.996, 1.027, 1.587], [1.834, 8.324, 1.303], [8.907, 4.667, 7.903], [0.328, 10.327, 10.461], [9.779, 4.484, 2.751], [3.836, 8.103, 4.547]]}}, "structure_relaxed_by_dft": {"cubic_cell_side_angstrom": 10.991, "positions_angstrom": {"Al": [[4.185, 3.113, 1.312], [0.254, 7.013, 3.441], [10.219, 1.577, 1.534], [5.642, 5.336, 0.623], [8.765, 10.001, 5.812], [7.88, 9.458, 10.361], [3.137, 5.667, 2.478], [6.658, 7.306, 9.231], [6.039, 10.067, 4.565], [6.394, 9.407, 7.457]], "O": [[3.428, 2.795, 4.874], [0.142, 5.18, 4.109], [8.166, 3.486, 6.521], [6.608, 2.134, 3.15], [6.301, 2.589, 8.428], [9.499, 9.775, 4.199], [7.615, 8.865, 8.578], [9.068, 3.542, 9.505], [1.387, 10.933, 8.931], [5.448, 4.179, 2.14], [3.271, 1.062, 7.401], [4.423, 9.913, 5.346], [3.328, 7.523, 6.326], [9.655, 6.558, 2.796], [7.2, 10.501, 3.352], [2.112, 4.414, 8.947], [5.459, 1.903, 0.487], [9.602, 9.632, 9.681], [0.22, 8.696, 2.621], [0.774, 7.836, 7.662], [9.744, 8.799, 6.714], [1.694, 10.406, 1.088], [0.985, 9.922, 5.728], [3.045, 6.859, 8.758], [3.148, 1.706, 1.694], [2.843, 3.956, 2.424], [0.732, 2.86, 4.935], [10.681, 4.724, 6.764], [8.623, 0.572, 6.481], [3.871, 0.427, 9.868], [5.825, 4.155, 4.784], [0.667, 8.333, 10.69], [0.325, 0.873, 2.906], [8.634, 2.556, 1.024], [6.03, 0.018, 7.969], [1.592, 6.535, 2.27], [3.647, 8.884, 0.574], [5.51, 8.487, 3.515], [7.339, 0.181, 10.68], [6.684, 6.635, 1.525], [0.043, 3.112, 2.132], [9.382, 5.031, 0.776], [7.087, 9.36, 5.837], [6.264, 8.647, 10.631], [10.736, 1.091, 10.976], [4.722, 4.81, 7.313], [0.52, 7.472, 5.078], [2.53, 0.577, 4.094], [3.712, 6.085, 4.12], [5.523, 6.138, 9.91], [8.434, 8.939, 1.591], [5.859, 0.948, 5.396], [4.24, 6.49, 1.394], [4.218, 4.214, 10.93], [7.934, 6.429, 8.037], [2.651, 8.95, 3.224], [7.008, 4.382, 10.982], [5.394, 10.505, 1.644], [7.94, 4.428, 3.316], [8.409, 7.462, 10.335], [3.371, 9.484, 8.137], [2.008, 5.032, 6.086], [5.404, 7.979, 7.913], [8.967, 0.372, 2.015], [10.381, 6.028, 8.889]], "Si": [[0.623, 4.36, 5.462], [8.652, 9.997, 2.837], [2.914, 10.97, 8.533], [3.761, 7.975, 7.812], [6.47, 3.735, 3.372], [0.345, 8.529, 6.245], [8.475, 3.829, 10.976]], "Sn": [[3.61, 10.949, 0.879], [5.399, 8.275, 1.427], [3.846, 0.936, 5.545], [7.144, 1.803, 6.767], [4.026, 4.591, 5.516], [8.587, 6.921, 1.201], [4.008, 5.022, 9.131], [1.019, 10.206, 3.736], [5.848, 1.122, 9.623], [9.537, 7.844, 8.616], [1.789, 2.362, 3.266], [1.204, 5.84, 7.982], [6.987, 1.019, 1.591], [1.826, 8.315, 1.291], [8.908, 4.668, 7.899], [0.319, 10.341, 10.455], [9.777, 4.478, 2.739], [3.829, 8.1, 4.539]]}}, "run_times": ["melt and quench on the learned potential PET-MAD-S 1.6 (with VASP's single points, to correct its pressure), 6 runs (100 to 102 atoms): 2,628 to 4,649 s each on 16 vCPUs (AMD EPYC, Intel Xeon).", "r²SCAN+rVV10 relaxation in VASP, 6 runs (100 to 102 atoms): 263 to 697 s each on 16 vCPUs (AMD EPYC, Intel Xeon).", "r²SCAN response to a field in VASP, 4 runs (100 to 102 atoms): 771 to 1,670 s each on 16 vCPUs (AMD EPYC, Intel Xeon).", "r²SCAN+rVV10 force constants in VASP, 4 runs (100 to 102 atoms): 641 to 770 s each on 16 vCPUs (AMD EPYC, Intel Xeon).", "r²SCAN+rVV10 elastic constants in VASP, 6 runs (100 to 102 atoms): 965 to 1,516 s each on 16 vCPUs (AMD EPYC, Intel Xeon).", "HSE06 levels in VASP, 4 runs (100 to 102 atoms): 180 to 262 s each on 16 vCPUs (AMD EPYC).", "r²SCAN optical spectrum in VASP, 4 runs (100 to 102 atoms): 716 to 1,563 s each on 16 vCPUs (AMD EPYC, Intel Xeon)."]}